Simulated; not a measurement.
{"formula": "TiVRuAl", "space_group": "F-43m", "property": "magnetic ground state among collinear orders", "method": {"name": "r²SCAN", "program": "dft", "known_error": "On metals of V to Ni other than oxides and halides in our tests, it told rightly whether a magnet has a net moment or is an antiferromagnet in 82 of 96, made strong magnets' net moments 14% too large on average, and gave moments to 13 of 22 that have no magnetic order. Its competing phases and elements may have used any of our builds. Put on one zero, their energies agreed within 0.13 meV per atom in nine of ten, but about one magnetic run in fifty ended in another state."}, "notes": ["The moments are spins alone, and a site's is that within a sphere whose radius is about 0.4 of its atom's shortest bond.", "The polarisation is averaged over about 0.1 eV.", "Moments that are too large can reverse the polarisation's sign, as they do in iron.", "In our tests r²SCAN made most magnetic metals' net moments too large, a few by over half. A weak moment can be several times too large, and even a large one may not be real."], "caution": "Some of these results are doubtful; see the notes after them.", "structure": {"cell": {"a": 6.142}, "sites": [["Ti", "4a", 0, 0, 0], ["V", "4c", 0.25, 0.25, 0.25], ["Ru", "4d", 0.75, 0.75, 0.75], ["Al", "4b", 0.5, 0.5, 0.5]], "relaxed_in": "r²SCAN", "starting_structure": "a calculated one from the Alexandria database"}, "values": {"magnetic_order": "ferromagnetic", "kind_of_order_is_decided_in_this_method": true, "net_moment_μB_per_formula_unit": 2.56, "magnetisation_T": 0.52, "site_moments_μB": {"Ti": 0.29, "V": 2.01, "Ru": -0.16}, "spin_polarisation_at_fermi_level_percent": 23, "list_of_orders": [{"order": "parallel spins", "energy_meV_per_magnetic_atom": 0}, {"order": "spins opposed in 1/3 of the V–V pairs at 4.34 Å and 1/3 at 6.14 Å", "energy_meV_per_magnetic_atom": 27}, {"order": "spins opposed in 2/3 of the V–V pairs at 4.34 Å and none at 6.14 Å", "energy_meV_per_magnetic_atom": 63}, {"order": "spins opposed in 2/3 of the V–V pairs at 4.34 Å and 1/3 at 6.14 Å", "energy_meV_per_magnetic_atom": 84}]}, "ground_state": {"method": "r²SCAN", "program": "dft", "energy_above_hull_meV_per_atom": 46}, "notes_on_the_results": {"notes": ["By their coarse meshes of k-points, the list's energies can be several meV off.", "This is the lowest state found from six collinear starts. The list's distances and energies, per V, are from rougher runs with fewer k-points, on the structure relaxed from parallel spins. With the two compared states relaxed and with the full k-points, the best other state of short period (spins opposed in 2/3 of the pairs at 4.34 Å and none at 6.14 Å) lies 66 meV per V higher. An order that turns over less often, as with two layers up and two down, or unevenly, as with one spin in four, lies closer to parallel spins, at +27 meV per V with the full k-points, but isn't counted as the best other state. The list leaves out further states, from +102 up."]}}